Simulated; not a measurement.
{"molecule": "SrF", "what": "The cross section and rate for the ionisation of strontium monofluoride by electrons, with its polarisability, in the gas", "formula": "FSr", "about": "Each species is calculated as one molecule in vacuum, in its lowest form found. Molecules are chosen to fill series, and some have never been made.", "series": ["The ions of MF, in the gas", "The ions of SrX, in the gas"], "method": {"structure": "The lowest form found of the neutral, a doublet, from starts that the learned potential OrbMol-v2 proposed. It was relaxed in ωB97X-D3(BJ), in PySCF.", "cross_section": "The binary-encounter-Bethe (BEB) model of Kim and Rudd (Phys. Rev. A 50, 3954), a formula with no fitted constant, on the binding and kinetic energies of Hartree–Fock orbitals from PySCF 2.15.1. Those are in def2-TZVP. The level with the largest share (92%) of the orbital that ωB97X-D3(BJ)'s ion lacks is moved to ωB97M-V's vertical ionisation energy, as is any that lies above that, and the others keep Hartree–Fock's energies, which are often too deep. The rates depend strongly on those levels, so they're rougher than the peak. It's the total over all the ions that a collision gives, but leaves out excitation followed by autoionisation. Orbitals of like energies are listed together. Atoms beyond Ne have that basis uncontracted, and SBKJC core potentials, after Huo and Kim (Chem. Phys. Lett. 319, 576). Ionisation from those cores is left out.", "on_G₀W₀'s_levels": "The same sum, on ωB97X-D3(BJ)'s orbitals in that basis, with their binding energies from PySCF's G₀W₀ (density-fitted, by analytic continuation), and with no level moved. Each estimates a band of the photoelectron spectrum, without spin–orbit coupling, though beyond about 20 eV a real band often breaks up into satellites. Levels that DFT puts deeper than 40 eV only keep DFT's energies, and are marked so. A level's make-up is Löwdin's, in the free atoms' orbitals. Each spin has levels of its own, which only roughly stand for the ion's multiplets.", "dipole_and_polarisability": "ωB97M-V without its VV10 term, in PySCF, with all electrons in x2c-TZVPPall and diffuse functions. The polarisability is the electronic part alone, from the dipole in small static fields."}, "checks_against_measurements": ["On 13 measured peak cross sections of main-group molecules (etchants, CO2 and halides of Si, Ga, Ge and Sn), BEB on Hartree–Fock's levels is off by a mean of 1.54 Å² (20.6%), and it misses the limits that were set beforehand (20% in values, 50% in their differences, and 85% of those with the right sign). Its mean signed error is -9.8%, and its largest is 3.71 Å². Its differences between related molecules are 38% off, and 10 of the 11 that are clearly not zero have the right sign. On those 13, BEB on G₀W₀'s levels is off by 22.7%, and misses the limits too. On 7 more (alcohols, oxides of nitrogen and C2H2), which are too few to judge, the two are off by 12.5% and 20.6%, or 16.1% and 19.5% with a rough value for SiMe4.", "The rates, and the cross sections away from the peak, aren't checked.", "On 240 measured photoelectron bands up to 20 eV, of 50 small closed-shell molecules with no metal (matched in order), G₀W₀ is off by a mean of 0.24 eV (1.6%) and at most 1.0 eV, which passes the limit of 3% that was set beforehand. On 58 measured first bands of closed shells, many with heavy atoms, G₀W₀ is off by a mean of 0.15 eV (1.3%) and at most 0.5 eV, which passes the limit of 3% that was set beforehand. Radicals' aren't checked.", "On 16 measured polarisabilities (of hydrides, halides, three metallocenes and OsO4), ωB97M-V is off by a mean of 0.31 Å³ (3.6%), which passes the limit of 6% that was set beforehand, as do its trends. It had no case like this one, so this counts as unchecked."], "vertical_ionisation_energy_eV": {"ωB97M-V": 5.37, "PBE0-D3(BJ)": 5.51, "r²SCAN-D4": 5.39, "B2GP-PLYP-D3(BJ)": 5.5, "CCSD(T)": 5.47}, "Hartree–Fock_orbitals_[binding_eV,kinetic_eV,electrons]": [[5.5, 2.7, 1, "moved to the ionisation energy"], [13.7, 78.2, 4], [14.2, 80.4, 2], [38.2, 105.7, 2], [711.4, 1013.4, 2]], "BEB_cross_section_Å²": {"8 eV": 2.1, "10 eV": 3.13, "12 eV": 3.78, "15 eV": 4.42, "20 eV": 5.22, "30 eV": 5.8, "50 eV": 5.78, "70 eV": 5.47, "100 eV": 4.95, "200 eV": 3.7, "500 eV": 2.14, "1000 eV": 1.29}, "its_peak": {"eV": 37, "Å²": 5.87}, "BEB_rate_coefficient_for_Maxwellian_electrons_m³_per_s": {"kT = 2 eV": {"value": 4.1e-15, "with_the_methods'_highest_and_lowest_ionisation_energies": [3.7e-15, 4.1e-15]}, "kT = 3 eV": {"value": 1.3e-14, "with_the_methods'_highest_and_lowest_ionisation_energies": [1.2e-14, 1.3e-14]}, "kT = 5 eV": {"value": 3.5e-14, "with_the_methods'_highest_and_lowest_ionisation_energies": [3.2e-14, 3.5e-14]}, "kT = 10 eV": {"value": 8.5e-14, "with_the_methods'_highest_and_lowest_ionisation_energies": [8.1e-14, 8.5e-14]}}, "on_G₀W₀'s_levels": {"G₀W₀_levels_[binding_eV,kinetic_eV,electrons,make-up]": [[5.7, 3.0, 1, "84% Sr 5s"], [12.0, 78.6, 4, "98% F 2p"], [12.4, 81.1, 2, "96% F 2p"], [32.8, 107.0, 2, "98% F 2s"], [670.0, 1012.9, 2, "100% F 1s", "DFT's"]], "BEB_cross_section_Å²": {"8 eV": 1.62, "10 eV": 2.6, "12 eV": 3.22, "15 eV": 4.16, "20 eV": 5.14, "30 eV": 5.91, "50 eV": 6.09, "70 eV": 5.84, "100 eV": 5.34, "200 eV": 4.04, "500 eV": 2.35, "1000 eV": 1.42}, "its_peak": {"eV": 44, "Å²": 6.12}, "BEB_rate_coefficient_for_Maxwellian_electrons_m³_per_s": {"kT = 2 eV": 3.2e-15, "kT = 3 eV": 1.1e-14, "kT = 5 eV": 3.1e-14, "kT = 10 eV": 8.2e-14}, "agreement": "Its first level, at 5.67 eV, is 5% above ωB97M-V's vertical ionisation energy. Its peak is 4% above that on Hartree–Fock's levels, and its rate at kT = 3 eV is 17% below theirs."}, "in_ωB97M-V": {"dipole_moment_D": 3.41, "mean_polarisability_Å³": 23.3}, "atoms_in_ωB97X-D3(BJ)_Å": "Sr 0.000 0.000 0.000; F -1.791 0.401 1.021", "run_times": ["ωB97X-D3(BJ) relaxations of a neutral species, with its vibrations, and its single points in four functionals and with spin–orbit coupling, and its ions at that structure, its Hartree–Fock orbitals and its dipole in small fields, in PySCF (2 atoms): 72 s on 4 vCPUs (AMD EPYC).", "ωB97X-D3(BJ) single points of a neutral and its cation, with the neutral's Hartree–Fock orbitals and G0W0 levels, in PySCF (2 atoms): 10 s on 4 vCPUs (AMD EPYC)."]}